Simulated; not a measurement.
{"formula": "La3Fe13B2", "space_group": "P6/mmm", "property": "magnetocrystalline anisotropy and orbital moments", "method": {"name": "r²SCAN with spin–orbit coupling, in the projected form, by second variation, summed by tetrahedra, without the spins' canting", "program": "dft", "known_error": "On 20 ferromagnetic metals in our tests, given their measured structures and orders, it had the measured easy direction for 16 and the anisotropy constant within a factor of two for 10, but another order can reverse its sign. r²SCAN has no unique form for spins that can tilt. On 60 random magnets with small cells, in the DFT code but with smearing, older PAW data and coarser k-meshes, the spin–orbit part in its multicollinear form, which we trust less, differed from the projected form's by a median of 21%, and had the other sign for 6."}, "notes": ["The anisotropy is for 0 K, and includes the dipolar energy. We haven't tested the orbital moments against measurements.", "An element's sites are numbered as they come in the structure.", "The remaining notes are on the crystal's structure and ground state.", "r²SCAN puts the magnetic metals Cr, Fe and Co too low in energy beside many of their compounds, so one that has been made can seem unstable, most of all where that element is among its competing phases.", "r²SCAN can give a metal moments that are too large, or that the real one lacks, and can choose the wrong order."], "values": {"anisotropy_constant_MJ_per_m3": -1.7, "anisotropy_energy_meV_per_magnetic_atom": -0.21, "easy_plane_at_right_angles_to": "c", "direction_is_clear_of_the_k_point_error": true, "field_that_turns_it_out_of_the_plane_T": 3.3, "spin_magnetisation_T": 1.3, "orbital_moments_μB": {"spins along c": {"La1": -0.002, "La2": -0.014, "Fe1": 0.048, "Fe2": 0.016, "Fe3": 0.052, "B": -0.003}, "spins along a": {"La1": -0.013, "La2": -0.014, "Fe1": 0.045, "Fe2": 0.044, "Fe3": 0.048, "B": -0.002}}}, "structure": {"cell": {"a": 5.209, "c": 11.163}, "sites": [["La", "1a", 0, 0, 0], ["La", "2e", 0, 0, 0.3278], ["Fe", "3g", 0.5, 0, 0.5], ["Fe", "4h", "1/3", "2/3", 0.3157], ["Fe", "6i", 0.5, 0, 0.1345], ["B", "2c", "1/3", "2/3", 0]], "relaxed_in": "r²SCAN", "starting_structure": "a guess, made by putting other elements into another crystal's structure, and relaxing or resizing it with learned potentials"}, "ground_state": {"method": "r²SCAN", "program": "dft", "energy_above_hull_meV_per_atom": 110, "magnetic_order": "ferromagnetic"}, "notes_on_the_results": {"notes": ["Spin–orbit coupling is added to the collinear state by second variation. In r²SCAN the spin moments within atomic spheres are La1 −0.25, La2 −0.34, Fe1 2.74, Fe2 2.79, Fe3 2.33, B −0.21 μB. The magnetic atoms are taken to be those of Fe1, Fe2 and Fe3.", "The spins lie in the plane at right angles to c. Along c they cost 0.214 meV per magnetic atom more, so K = −1.70 MJ/m³, to within about 0.13 from the k-points and how they are summed.", "In meV per magnetic atom, the energy along a less that along c is made of −0.248 from spin–orbit coupling in second variation with smearing, +0.012 from removing the smearing and +0.022 from the dipolar fields between the atoms (without a sample's shape). Half the change in each element's spin–orbit energy is La −0.004, Fe −0.245, B +0.000. That splits what two elements cause together equally between them, and would add up to the first part if second order were exact.", "Orbital moments are means over a site's atoms, projected on orthogonalised (Löwdin) atomic orbitals, in second variation, and positive where parallel to the atom's spin.", "As a magnet it has no easy axis, and so no magnetic hardness.", "The dipolar part is summed over the spin density of the run without spin–orbit coupling. It leaves out each atom's field on itself, taking an atom to be all the points that lie nearest to it. With touching spheres as the atoms, it would be +0.024 meV per magnetic atom, in place of +0.022.", "In its projected form, r²SCAN sees the spin density only along the direction that is being tested, so a tilt of the spins away from that direction has no exchange field. Symmetry lets the spins cant when they lie along some of these directions. The projected form leaves out the energy of that canting, which can exceed the whole anisotropy, and reverse its sign.", "The finest k-mesh has 1,568 points. The directions' energies are summed on it by tetrahedra, which have no smearing but converge more slowly with the k-mesh. The density, the spin and orbital moments and the elements' shares have a Gaussian smearing of 0.1 eV. The PAW data and the cutoff, of 561 eV, are the defaults of the DFT code."]}, "run_times": {"this_property": ["r²SCAN single point (18 atoms, 196 k-points, spin-polarised): 1.7 min on 4 vCPUs (Intel Xeon).", "NumPy and SciPy, dipolar sum over the spin density: 29 s on 4 vCPUs (Intel Xeon).", "r²SCAN single point with force-theorem magnetic anisotropy, continued from the converged state (18 atoms, 196 k-points, 1,568-point k-mesh for the non-self-consistent bands, spin-polarised): 14 min on 4 vCPUs (Intel Xeon).", "Together these used 64 vCPU-minutes."]}}